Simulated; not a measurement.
{"formula": "LaRh2B2", "space_group": "Fddd", "property": "plasma frequency and Fermi velocity", "method": {"name": "r²SCAN", "program": "The DFT code and BoltzTraP2 26.3.1", "known_error": "In our tests on 28 metals, its plasma frequencies missed the measured ones by 13% in the median and were mostly too high, most of all in the magnets Fe and FeSn, at 1.7 and 2.6 times the measured."}, "notes": ["BoltzTraP2 interpolated the bands from 636 irreducible k-points. The sums over the Fermi surface are at 300 K, without spin–orbit coupling. The plasma frequency is Drude's, unscreened. All electrons are taken to have one mean free path λ, which isn't calculated. Correlations that make electrons heavier are left out."], "structure": {"origin_choice": 2, "cell": {"a": 6.193, "b": 9.349, "c": 10.434}, "sites": [["La", "8a", 0.125, 0.125, 0.125], ["Rh", "16g", 0.125, 0.125, 0.4932], ["B", "16f", 0.125, 0.4483, 0.125]], "relaxed_in": "r²SCAN", "starting_structure": "a calculated one, made by putting other elements into a structure from the Materials Project or the Crystallography Open Database and relaxing it with the learned potential PET-OMat"}, "values": {"plasma_frequency_eV": 3.51, "rms_fermi_velocity_1e5_m_per_s": 4.32, "resistivity_times_mean_free_path_1e-16_ohm_m2": 18.7, "lowest_plasma_frequency_eV": 3.0, "highest_plasma_frequency_eV": 4.3, "resistivity_times_mean_free_path_along_best_axis_1e-16_ohm_m2": 13.7, "resistivity_times_mean_free_path_along_worst_axis_1e-16_ohm_m2": 24.5}, "ground_state": {"method": "r²SCAN", "program": "dft", "energy_above_hull_meV_per_atom": 0, "magnetic_order": "none"}, "notes_on_the_results": {"notes": ["The plasma frequency is 4.30 eV along a, 3.06 along c and 3.00 along b, with a root mean square of 3.51. On their own k-mesh, these sums have 0.38 states per eV and atom at the Fermi level.", "The resistivity times λ is 13.7 × 10⁻¹⁶ Ω m² along a, 21.4 along c and 24.5 along b, with a harmonic mean of 18.7."]}, "run_times": {"this_property": ["r²SCAN single point with band energies, 5 runs (10 atoms, 7×7×7 k-mesh): from 8 s (bands at 99 k-points) to 20 s (bands at 636 k-points) on 16 vCPUs (AMD EPYC), summing to 67 s.", "BoltzTraP2, band interpolation and Boltzmann transport, 3 runs (10 atoms, 5 bands): from 3 s (99 irreducible k-points) to 8 s (636 irreducible k-points) on 4 vCPUs (Intel Xeon), summing to 15 s.", "Together these used 19 vCPU-minutes."]}}